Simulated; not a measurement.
{"title": "On α-AlF₃(01-12) at its sixfold site, one Al atom takes 2 dmae in exchange for the surface's halide", "sort": "ligand exchange", "process": "A model of a step in thermal atomic layer etching. Materials and reagents are varied systematically, so this pair needn't be a known or workable etch.", "surface": "α-AlF₃(01-12) at its sixfold site. The reacting atom is one of the top Al atoms, chosen for its bonds to F. It starts with 6 F as neighbours, of which 1 F is terminal.", "notation": "Each energy is that of its equation's right side less the left, so it's negative where energy is released. What isn't in square brackets is a gas. dmae is 2-dimethylaminoethoxide.", "series": [{"series": "On fluorides and fluorinated surfaces, a metal atom takes 2 dmae in exchange for the surface's halide", "what_changes": "the surface", "here": "α-AlF₃(01-12) at its sixfold site"}, {"series": "On surfaces of AlF₃, a metal atom takes 2 dmae in exchange for the surface's halide", "what_changes": "the face or the site", "here": "α-AlF₃(01-12) at its sixfold site"}, {"series": "On α-AlF₃(01-12) at its sixfold site, one Al atom takes 2 of an anionic ligand in exchange for the surface's halide", "what_changes": "the ligand", "here": "dmae"}, {"series": "On α-AlF₃(01-12) at its sixfold site, one Al atom takes one dmae after another", "what_changes": "their number", "here": 2}], "method": {"slab": "The slab was cut from the crystal, at r²SCAN+rVV10's lattice, as a stoichiometric and nonpolar one whose ending the learned potential PET-MAD chose. Both its sides were relaxed in r²SCAN+rVV10 before its lowest atoms were held. For this record DFT relaxed all but the 56 held atoms of the slab's 192 (Al₄₈F₁₄₄), in a periodic cell of 13.87 by 13.87 Å at 88° (1.92 nm²) that is 30 Å high.", "dft": "Plane-wave PAW DFT in our DFT code, with a cutoff of 570 eV (around which the plane waves fade out), the Γ point alone, Gaussian smearing of 0.02 eV and a dipole correction. Each gas is one molecule in a box, at the same cutoff. Structures were converged on r²SCAN+rVV10's own forces, to 0.03 eV/Å unless a doubt says otherwise, by our optimiser, in which a learned potential only chooses the next point. Each energy is then a single point with a search for lower electronic states, magnetic ones included. The values in HSE06-D3(BJ), rev-vdW-DF2, RPBE and ωB97M-V are such single points on r²SCAN+rVV10's structures, and not those methods' own minima or saddles. RPBE has no dispersion term, so can put a state that dispersion binds, as it does a large adsorbed molecule, far too high.", "search": "Each changed surface was searched with the potential PET-MAD-S 1.6, learned from r²SCAN without spin, with D3(BJ) added, in 144 to 528 relaxations from random starts, short hot dynamics, ligands placed anew and hops of anions. Only forms in which every ligand is whole and bonded to the reacting atom, and no other metal atom has moved by over 1.6 Å, were counted. Those counts include a deeper search, from new starts and with more moves of anions, for the surface with 2 dmae on its Al atom and 2 F fewer and the surface without its Al atom and 3 F. For the surface without its Al atom and 3 F, with its other metal atoms free to change sites, DFT also relaxed a form that was found from another start. The vacancy was also searched without the limit on moves. More starts were then made from these states' forms and their relatives' (with other ligands, or more or fewer, on this slab or a like one), and most were first relaxed and ranked with a second learned potential. Such a start led DFT to the given form of [the surface with 1 dmae on its Al atom and 1 F fewer], [the surface with 2 dmae on its Al atom and 2 F fewer] and [the surface without its Al atom and 3 F, with its other metal atoms free to change sites]. This record's counts and times leave out that ranking, and the starts that weren't kept. Molecules' shapes and spins were searched with the learned potential OrbMol-v2. DFT relaxed the lowest one or few of each, and its own lowest is given. A lower form may exist.", "crystal": "The bulk crystal is AlF₃ in the space group R-3c, relaxed in r²SCAN+rVV10, with a 5×5×5 mesh of k-points."}, "known_errors": ["This sort missed our check against the temperatures at which chlorosilanes and TiCl₄ begin to etch fluoride powders, which tests only an order. Over 17 cases, the energy of an atom's whole removal from one flat face in r²SCAN+rVV10 put 28 of 38 like pairs (74%) in the measured order, where the mark was 75% and chance gives 50%. Those cases rest on seven slabs, and no other ligand or sort of surface was tested.", "A search with twice the effort and another seed led DFT to a form of one of the changed surfaces over 0.1 eV lower in 11 of 46 repeated cases (by up to 1.33 eV). Those repeats were made without any deeper search. On halides, slabs with 1.5 to 2.1 times the atoms changed 12 cases' energies by 0.076 eV on average (2.1% of their mean size), and by at most 0.22. VASP, on the same structures and where it found the same total moments, changed 26 cases' energies by 0.035 eV on average (1.3% of their mean size), and by at most 0.18. A finer k-mesh changed 24 cases' energies by 0.007 eV on average (0.2% of their mean size), and by at most 0.08.", "With two or more ligands on the atom, one search alone can miss a far lower form. ", "Molecules and crystals passed our check of the changes between like cases, against measured or tabulated enthalpies, which include the vibrations that these energies lack. r²SCAN+rVV10's mean errors, with their shares of the enthalpies' mean size, were 0.17 eV (5%) for 19 sublimations of halides, 0.10 eV (9%) for 13 gaseous dimers and adducts, 0.31 eV (33%) for 9 gas reactions that each exchange two to four F for Cl (half of it from InF₃ alone) and 0.33 eV (35%) for 4 reactions that form gaseous acetylacetonates. In the first two groups its values mostly lie above the enthalpies. On r²SCAN+rVV10's structures the four shares were 4, 8, 50 and 52% in HSE06-D3(BJ); 11, 10, 39 and 46% in rev-vdW-DF2; 43, 42, 41 and 53% in RPBE; 4, 5, 35 and 24% in ωB97M-V.", "Energies are electronic ones, extrapolated to no smearing, with no zero-point, thermal or entropy terms and no spin–orbit coupling. They hold for this slab and coverage, and the slab's size wasn't varied for this case.", "These are differences between minima. No barrier was calculated, nor any decomposition of the ligands, and each gas is the one written molecule, though some would condense or form larger ones."], "values": [{"quantity": "energy to take up the last ligand from its acid", "definition": "[the surface with 1 dmae on its Al atom and 1 F fewer] + Hdmae → [the surface with 2 dmae on its Al atom and 2 F fewer] + HF", "eV": {"r²SCAN+rVV10": -0.6, "HSE06-D3(BJ)": -0.46, "rev-vdW-DF2": -0.47, "RPBE": 0.8, "ωB97M-V": -0.69}, "agreement": "The 4 methods with dispersion agree on the sign, and span 0.23 eV, or 38% of r²SCAN+rVV10's value. RPBE, without dispersion, has the opposite sign to r²SCAN+rVV10."}, {"quantity": "energy for the atom to leave with its ligands", "definition": "[the surface with 2 dmae on its Al atom and 2 F fewer] → [the surface without its Al atom and 3 F] + AlF(dmae)₂", "eV": {"r²SCAN+rVV10": 6.24, "HSE06-D3(BJ)": 5.63, "rev-vdW-DF2": 5.19, "RPBE": 1.83, "ωB97M-V": 6.17}, "agreement": "The 4 methods with dispersion agree on the sign, and span 1.05 eV, or 17% of r²SCAN+rVV10's value. RPBE, without dispersion, has the same sign as r²SCAN+rVV10."}, {"quantity": "energy for the atom to leave as its plain halide", "definition": "[the starting surface] → [the surface without its Al atom and 3 F] + AlF₃", "eV": {"r²SCAN+rVV10": 5.76, "HSE06-D3(BJ)": 5.3, "rev-vdW-DF2": 4.82, "RPBE": 3.32, "ωB97M-V": 5.52}, "agreement": "The 4 methods with dispersion agree on the sign, and span 0.94 eV, or 16% of r²SCAN+rVV10's value. RPBE, without dispersion, has the same sign as r²SCAN+rVV10."}, {"quantity": "energy of the whole removal from this site", "definition": "[the starting surface] + 2 Hdmae → [the surface without its Al atom and 3 F] + AlF(dmae)₂ + 2 HF", "eV": {"r²SCAN+rVV10": 4.68, "HSE06-D3(BJ)": 4.31, "rev-vdW-DF2": 3.94, "RPBE": 3.16, "ωB97M-V": 4.43}, "agreement": "The 4 methods with dispersion agree on the sign, and span 0.74 eV, or 16% of r²SCAN+rVV10's value. RPBE, without dispersion, has the same sign as r²SCAN+rVV10."}, {"quantity": "energy of the vacancy's healing", "definition": "[the surface without its Al atom and 3 F] → [the surface without its Al atom and 3 F, with its other metal atoms free to change sites]", "eV": {"r²SCAN+rVV10": -0.78, "HSE06-D3(BJ)": -0.61, "rev-vdW-DF2": -0.77, "RPBE": -0.86, "ωB97M-V": -0.8}, "agreement": "The 4 methods with dispersion agree on the sign, and span 0.19 eV, or 24% of r²SCAN+rVV10's value. RPBE, without dispersion, has the same sign as r²SCAN+rVV10."}, {"quantity": "energy of the whole removal from the bulk crystal", "definition": "[one Al atom's share of the bulk crystal] + 2 Hdmae → AlF(dmae)₂ + 2 HF", "eV": {"r²SCAN+rVV10": 2.35, "HSE06-D3(BJ)": 2.14, "rev-vdW-DF2": 1.96, "RPBE": 1.66, "ωB97M-V": 2.16}, "agreement": "The 4 methods with dispersion agree on the sign, and span 0.39 eV, or 17% of r²SCAN+rVV10's value. RPBE, without dispersion, has the same sign as r²SCAN+rVV10."}], "notes": ["With 2 dmae, 1 of the surface's own F has gone to a new site, and that state's energy includes this, on which the methods can differ much.", "The energies of leaving and removal are to the vacancy at the atom's own site. Adding the energy of healing gives them once its neighbours have moved."], "states": {"about": "All of these are r²SCAN+rVV10's, unless a key names another method. An atom's number is its place in the cell, and a bonded neighbour is any atom within about 1.3 times the sum of the covalent radii. A slab's gap and edges are those of the whole thin slab at its k-points, surface states and underside included, so they aren't the material's own. Where a molecule has no bound empty level, its LUMO is a state of its box. The dipole is the whole cell's, and is positive where its positive end is on top. Numbers differ from state to state. Positions are those of the reacting atom, its ligands and their bonded neighbours, or of the atoms around a vacancy, with the vacuum along +z.", "each": [{"state": "the starting surface", "formula": "Al₄₈F₁₄₄", "bonded_neighbours_Å": {"Al18": "F178 1.66, F65 1.84, F117 1.84, F105 1.85, F104 1.86, F61 1.90"}, "bonds_that_tie_it_to_the_surface_Å": {"Al18": [1.84, 1.84, 1.85, 1.86, 1.9]}, "bader_charges_e": {"Al18": 2.66}, "gap_eV": {"r²SCAN+rVV10": 6.76, "HSE06-D3(BJ)": 8.2}, "band_edges_from_the_vacuum_eV": {"r²SCAN+rVV10": {"highest_filled": -10.18, "lowest_empty": -3.42}, "HSE06-D3(BJ)": {"highest_filled": -11.37, "lowest_empty": -3.17}}, "dipole_e_Å": 0.0, "positions_Å": "Al18 10.82 0.39 14.92; F61 11.07 0.01 13.07; F65 12.62 0.09 15.10; F104 11.20 2.14 14.41; F105 9.06 0.62 14.42; F117 10.52 -1.41 15.13; F178 10.53 0.81 16.50"}, {"state": "the surface with 1 dmae on its Al atom and 1 F fewer", "formula": "Al₄₈C₄H₁₀NOF₁₄₃", "other_starts_relaxed_by_dft_lie_higher_by_eV": [0.03, 0.25, 0.32, 0.33], "bonded_neighbours_Å": {"Al18": "F177 1.70, F61 1.85, F65 1.85, F105 1.87, F104 1.88, O192 1.85"}, "bonds_that_tie_it_to_the_surface_Å": {"Al18": [1.85, 1.85, 1.87, 1.88]}, "ligands'_bonds_to_metal_atoms_Å": ["dmae: O192–Al18 1.85, O192–Al29 1.89, N195–Al29 2.14"], "rise_from_its_starting_place_Å": -0.09, "bader_charges_e": {"Al18": 2.65, "O192": -1.41, "N195": -1.18, "sum over the ligands": -0.78}, "gap_eV": {"r²SCAN+rVV10": 5.97, "HSE06-D3(BJ)": 6.99}, "dipole_e_Å": 1.06}, {"state": "the surface with 2 dmae on its Al atom and 2 F fewer", "formula": "Al₄₈C₈H₂₀N₂O₂F₁₄₂", "other_starts_relaxed_by_dft_lie_higher_by_eV": [0.31, 0.41, 0.43, 0.54, 0.77], "bonded_neighbours_Å": {"Al18": "F103 1.78, F104 1.81, F61 1.86, F116 1.87, O207 1.87, O191 2.03"}, "bonds_that_tie_it_to_the_surface_Å": {"Al18": [1.78, 1.81, 1.86, 1.87]}, "ligands'_bonds_to_metal_atoms_Å": ["dmae: O191–Al17 1.96, O191–Al18 2.03, N194–Al36 2.07", "dmae: O207–Al18 1.87, O207–Al47 1.96, N210–Al47 2.12"], "rise_from_its_starting_place_Å": -0.27, "bader_charges_e": {"Al18": 2.64, "O191": -1.4, "N194": -1.16, "O207": -1.4, "N210": -1.18, "sum over the ligands": -1.55}, "gap_eV": {"r²SCAN+rVV10": 5.87, "HSE06-D3(BJ)": 7.02}, "band_edges_from_the_vacuum_eV": {"r²SCAN+rVV10": {"highest_filled": -7.32, "lowest_empty": -1.45}, "HSE06-D3(BJ)": {"highest_filled": -8.21, "lowest_empty": -1.19}}, "dipole_e_Å": 2.27, "positions_Å": "Al17 7.57 0.41 14.56; Al18 10.60 0.42 14.65; Al36 7.52 3.81 14.90; Al47 14.17 0.48 14.96; F61 11.20 -0.14 12.98; F103 11.10 2.08 14.24; F104 9.10 0.64 13.64; F116 10.33 -1.39 15.02; O191 9.00 0.71 15.87; C192 8.94 1.40 17.12; C193 7.65 2.16 17.43; N194 7.45 3.59 16.95; C195 8.47 4.46 17.61; C196 6.11 3.99 17.48; H197 9.01 0.65 17.92; H198 9.81 2.06 17.20; H199 6.78 1.58 17.12; H200 7.60 2.22 18.52; H201 9.47 4.19 17.28; H202 8.28 5.50 17.35; H203 8.39 4.34 18.69; H204 5.36 3.29 17.12; H205 6.12 3.96 18.57; H206 5.88 5.01 17.16; O207 12.28 0.20 15.42; C208 12.19 -0.28 16.79; C209 13.07 0.62 17.61; N210 14.45 0.58 17.05; C211 15.14 1.80 17.55; C212 15.19 -0.58 17.61; H213 12.50 -1.32 16.84; H214 11.16 -0.21 17.14; H215 13.08 0.33 18.67; H216 12.70 1.65 17.53; H217 15.20 1.74 18.64; H218 14.59 2.70 17.28; H219 16.15 1.83 17.14; H220 15.25 -0.46 18.70; H221 14.69 -1.51 17.38; H222 16.20 -0.57 17.21"}, {"state": "Hdmae", "formula": "C₄H₁₁NO", "bonded_neighbours_Å": {"H1": "O2 0.97"}, "bader_charges_e": {"H1": 0.57, "O2": -1.14, "N5": -1.05}}, {"state": "HF", "formula": "HF", "bonded_neighbours_Å": {"H1": "F2 0.92"}, "bader_charges_e": {"H1": 0.72, "F2": -0.72}}, {"state": "the surface without its Al atom and 3 F", "formula": "Al₄₇F₁₄₁", "other_starts_relaxed_by_dft_lie_higher_by_eV": [0.15, 0.2, 0.44], "bonded_neighbours_Å": {"F102": "Al17 1.64", "F60": "Al3 1.68", "F101": "Al16 1.64", "F114": "Al28 1.64", "F64": "Al46 1.64", "Al28": "F114 1.64, F96 1.77, F78 1.77, F134 1.78, F180 1.89", "Al16": "F101 1.64, F174 1.75, F99 1.76, F98 1.80, F100 1.91", "Al35": "F90 1.72, F100 1.73, F103 1.73, F145 1.81, F176 1.81"}, "gap_eV": {"r²SCAN+rVV10": 6.41, "HSE06-D3(BJ)": 7.8}, "dipole_e_Å": 0.45, "positions_Å": "Al16 10.98 3.91 14.67; Al28 10.68 -3.07 14.68; Al35 7.49 3.81 14.68; F60 11.13 -0.07 12.99; F64 13.54 -0.17 16.00; F101 11.34 2.49 15.40; F102 8.86 0.47 15.27; F114 10.93 -2.30 16.10"}, {"state": "AlF(dmae)₂", "formula": "AlC₈H₂₀N₂O₂F", "bonded_neighbours_Å": {"Al1": "F2 1.70, O19 1.76, O3 1.76, N6 2.09, N22 2.09"}, "bader_charges_e": {"Al1": 2.57, "F2": -0.9, "O3": -1.38, "N6": -1.16, "O19": -1.38, "N22": -1.16}, "homo_lumo_gap_eV": {"r²SCAN+rVV10": 5.45, "HSE06-D3(BJ)": 5.98}, "positions_Å": "Al1 8.66 9.01 9.97; F2 10.30 9.07 9.57; O3 8.09 7.49 10.65; C4 8.35 7.24 12.00; C5 9.34 8.27 12.53; N6 8.98 9.58 11.95; C7 7.75 10.10 12.57; C8 10.07 10.56 12.12; H9 8.77 6.23 12.14; H10 7.42 7.27 12.59; H11 10.34 8.03 12.16; H12 9.37 8.31 13.63; H13 6.93 9.41 12.40; H14 7.50 11.05 12.09; H15 7.89 10.24 13.65; H16 10.25 10.76 13.18; H17 10.97 10.17 11.65; H18 9.78 11.49 11.62; O19 7.75 10.49 9.66; C20 7.34 10.74 8.35; C21 8.04 9.76 7.40; N22 8.06 8.44 8.06; C23 6.71 7.84 8.08; C24 9.00 7.52 7.40; H25 7.59 11.77 8.04; H26 6.25 10.65 8.26; H27 9.08 10.06 7.27; H28 7.55 9.71 6.42; H29 6.03 8.49 8.62; H30 6.77 6.89 8.61; H31 6.34 7.69 7.06; H32 8.68 7.32 6.37; H33 9.99 7.97 7.40; H34 9.03 6.59 7.96"}, {"state": "AlF₃", "formula": "AlF₃", "bonded_neighbours_Å": {"Al1": "F4 1.63, F3 1.63, F2 1.63"}, "bader_charges_e": {"Al1": 2.6, "F4": -0.87}}, {"state": "the surface without its Al atom and 3 F, with its other metal atoms free to change sites", "formula": "Al₄₇F₁₄₁", "other_starts_relaxed_by_dft_lie_higher_by_eV": [0.31, 0.48, 0.61, 0.78, 0.84], "bonded_neighbours_Å": {"F64": "Al46 1.63", "Al46": "F64 1.63, F144 1.77, F167 1.80, F103 1.81, F60 1.89", "F103": "Al16 1.78, Al46 1.81", "F60": "Al3 1.78, Al46 1.89", "F115": "Al28 1.64", "Al47": "F173 1.66, F157 1.76, F78 1.77, F164 1.79, F169 1.84", "Al17": "F149 1.77, F105 1.78, F104 1.82, F143 1.90, F136 1.93, F150 1.97", "Al34": "F177 1.63, F175 1.81, F162 1.82, F180 1.83, F149 1.84"}, "gap_eV": {"r²SCAN+rVV10": 6.68, "HSE06-D3(BJ)": 8.1}, "dipole_e_Å": 0.27}]}, "run_times": ["r²SCAN+rVV10 relaxation in our DFT code, with the learned potential PET-MAD choosing the steps, 22 runs (188 to 222 atoms): 61 to 667 s each on 16 vCPUs (AMD EPYC, AMD EPYC 9755, Intel Xeon).", "r²SCAN+rVV10 single point in our DFT code, with a search for lower electronic states, 22 runs (188 to 222 atoms): 74 to 427 s each on 16 vCPUs (AMD EPYC, AMD EPYC 9755, Intel Xeon, Intel Xeon 6975P-C).", "search for low forms with the learned potential PET-MAD and D3(BJ), 7 runs (188 to 222 atoms): 2,963 to 7,725 s each on 16 vCPUs (AMD EPYC, Intel Xeon).", "search for low forms with the learned potential PET-MAD and D3(BJ) (192 atoms): 3,108 s on 32 vCPUs (Intel Xeon).", "rev-vdW-DF2 single point in our DFT code, with a search for lower electronic states, 5 runs (188 to 222 atoms): 55 to 210 s each on 16 vCPUs (AMD EPYC, AMD EPYC 9755).", "RPBE single point in our DFT code, with a search for lower electronic states, 5 runs (188 to 222 atoms): 40 to 156 s each on 16 vCPUs (AMD EPYC, AMD EPYC 9755).", "HSE06-D3(BJ) single point in our DFT code, with a search for lower electronic states (192 atoms): 16 s on one H200.", "ωB97M-V single point in our DFT code, with a search for lower electronic states (192 atoms): 45 s on one H200.", "HSE06-D3(BJ) single point in our DFT code, with a search for lower electronic states, 4 runs (188 to 222 atoms): 20 to 25 s each on one H100.", "ωB97M-V single point in our DFT code, with a search for lower electronic states, 4 runs (188 to 222 atoms): 45 to 60 s each on one H100.", "search for a molecule's low forms with the learned potential OrbMol-v2, 4 runs (2 to 34 atoms): 16 to 95 s each on 8 vCPUs (AMD EPYC, Intel Xeon).", "r²SCAN+rVV10 relaxation of a molecule in our DFT code, with the learned potential OrbMol-v2 choosing the steps, 4 runs (2 to 34 atoms): 12 to 84 s each on 16 vCPUs (AMD EPYC).", "r²SCAN+rVV10 single point of a molecule in our DFT code, with a search for lower electronic states, 3 runs (2 to 17 atoms): 29 to 51 s each on 8 vCPUs (AMD EPYC).", "rev-vdW-DF2 single point of a molecule in our DFT code, with a search for lower electronic states, 3 runs (2 to 17 atoms): 18 to 31 s each on 8 vCPUs (AMD EPYC).", "RPBE single point of a molecule in our DFT code, with a search for lower electronic states, 3 runs (2 to 17 atoms): 9 to 18 s each on 8 vCPUs (AMD EPYC).", "HSE06-D3(BJ) single point of a molecule in our DFT code, with a search for lower electronic states (17 atoms): 17 s on one H200.", "ωB97M-V single point of a molecule in our DFT code, with a search for lower electronic states (17 atoms): 19 s on one H200.", "HSE06-D3(BJ) single point of a molecule in our DFT code, with a search for lower electronic states, 2 runs (2 to 4 atoms): 19 to 20 s each on 8 vCPUs (AMD EPYC).", "ωB97M-V single point of a molecule in our DFT code, with a search for lower electronic states, 2 runs (2 to 4 atoms): 63 to 66 s each on 8 vCPUs (AMD EPYC).", "r²SCAN+rVV10 single point of a molecule in our DFT code, with a search for lower electronic states (34 atoms): 84 s on 16 vCPUs (AMD EPYC).", "rev-vdW-DF2 single point of a molecule in our DFT code, with a search for lower electronic states (34 atoms): 72 s on 16 vCPUs (AMD EPYC).", "RPBE single point of a molecule in our DFT code, with a search for lower electronic states (34 atoms): 18 s on 16 vCPUs (AMD EPYC).", "HSE06-D3(BJ) single point of a molecule in our DFT code, with a search for lower electronic states (34 atoms): 14 s on one H100.", "ωB97M-V single point of a molecule in our DFT code, with a search for lower electronic states (34 atoms): 21 s on one H100.", "r²SCAN+rVV10 single point of the bulk crystal in our DFT code, with a search for lower electronic states (8 atoms): 4 s on 16 vCPUs (AMD EPYC).", "rev-vdW-DF2 single point of the bulk crystal in our DFT code, with a search for lower electronic states (8 atoms): 4 s on 16 vCPUs (AMD EPYC).", "RPBE single point of the bulk crystal in our DFT code, with a search for lower electronic states (8 atoms): 3 s on 16 vCPUs (AMD EPYC).", "HSE06-D3(BJ) single point of the bulk crystal in our DFT code, with a search for lower electronic states (8 atoms): 42 s on 16 vCPUs (AMD EPYC).", "ωB97M-V single point of the bulk crystal in our DFT code, with a search for lower electronic states (8 atoms): 23 s on one H200."]}